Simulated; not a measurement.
{"fragment": "SiH3CH3", "formula": "SiCH6", "covered_by": "F*, 21 in the cell, or 16.9 a nm²", "face": "tetragonal MoSi₂(112)", "about": "Part of a network of reactions for the thermal atomic layer deposition of MoSi2 on itself. The slab was cut from the crystal at rev-vdW-DF2's lattice (a = 3.215, c = 7.867 Å), and is 8.3 Å thick, with its lowest 57% of atoms held and Si outermost. In rev-vdW-DF2 it had the lowest surface energy of 19 endings of 9 low-index faces that aren't polar, each in its smallest cell, at chemical potentials midway between those of the film's equilibria with its two neighbouring solids. In rev-vdW-DF2's tests of this slab with Cl, CO and an adatom, a finer k-mesh than the energies' moved an energy of adsorption by up to 0.02 eV (1.8%), a wider cell (where the site was the same) by 0.03 eV (2.3%), and more held layers by 0.09 eV (7.4%), where the percentages are of those energies' mean size. Its outer atoms shift off their symmetric places, in patterns that lie within 0.02 eV a cell of one another. The film is taken to be this form of the crystal, though it may grow in another, or be amorphous.", "method": "Plane-wave PAW DFT in our DFT code. rev-vdW-DF2 made the structures and vibrations, from starts that learned potentials proposed, and r²SCAN+rVV10, optB88-vdW and RPBE are single points on those structures. optB88-vdW is close kin to rev-vdW-DF2, so their agreement shows little. RPBE has no dispersion, so it binds large fragments too weakly, to the slab and to each other. A star marks what is adsorbed. Energies are electronic, with no zero-point energy unless they say so. PET-MAD ran with D3 dispersion. The slab is Mo24Si60, with its lowest 48 atoms held, in a cell of 1.24 nm² by 27.5 Å, with a dipole correction. Its k-mesh is 2×2 shifted for structures and 3×3 for energies, which are extrapolated from a Gaussian smearing of 0.2 eV. Each energy had a search for lower electronic states. rev-vdW-DF2's also tested for a magnet, and the other methods have spin only where it found one. In a bond or a structure the slab's atoms are marked (s) and the layer's (l), and z is from the slab's highest atom under the layer alone. Atoms count as bonded within 1.22 times the sum of their covalent radii plus 0.1 Å, and hollows of different stacking aren't told apart. Wavenumbers are with the slab held still, so by the reduced mass the stretch of a bond to one of its atoms is too low, by up to about half where that atom is much the lighter. The layer is held still too, so the stretch of a heavy atom's bond to one of its light atoms can be several times too low. The layer's copies are spectators, and whatever the equation names is added to them. Every structure has that same count, which stay whole on the slab but are arranged anew, and its energy is taken against the layer alone, as its own search arranged it, which needn't be the lowest way. What is added can squeeze the spectators into the rest of a small cell, which can cost more than on a wide face at this coverage. Only a metal atom that is added, bare or in a complex, may bond to spectators, and not if one of its ligands is their like. Any other bond to one counts as another species, and so as another step. Whether such a layer would form, or last at a process's temperature, isn't tested here.", "the_layer_alone_in_rev-vdW-DF2": {"copies_by_their_bonds": {"F to 1 Si": 11, "F to 2 Si": 6, "F to 1 Mo and 1 Si": 4}, "it_rebuilds_the_face": "It moves atoms of the slab by up to about 1.4 Å."}, "known_errors": ["Against 9 binding energies of H, O and small molecules on Ru, Rh and Ir, derived from measurements, the mean absolute error was 0.33 eV (29% of the mean size) in rev-vdW-DF2, 0.49 (43%) in r²SCAN+rVV10, 0.33 (29%) in optB88-vdW and 0.29 (25%) in RPBE. In rev-vdW-DF2, all of them were too strong. RPBE's error is mostly that of NH₃ and two alkanes, which it binds too weakly or not at all. In rev-vdW-DF2, 7 differences between them of over 0.2 eV (0.61 on average) were 25% off, and 100% had the right sign. So rev-vdW-DF2 missed our pass mark (0.2 eV and 25%, with differences under 50% off and 85% right in sign). Trends between faces are barely tested. No measured case had a halogen, a precursor or a large ligand, or was on Mo or a compound.", "That check is of clean faces. Among spectators only two values were checked, water's binding among O on Ru and CO's barrier to burning among O on Rh (with 0.44 of a layer, against the measured 0.5), and the mean absolute error was 0.18 eV (20% of the mean size) in rev-vdW-DF2, 0.33 (37%) in r²SCAN+rVV10, 0.18 (21%) in optB88-vdW and 0.27 (30%) in RPBE. These are too few for a pass.", "A lower arrangement may exist. A fragment that is no step's reactant has seldom had such a start.", "Of 161 random states and tops on covered faces, a search twice as long from another seed found one lower by over 0.1 eV for 29 (18%), by 1.12 eV at most, and only a higher one for 25. It found one for 1 of the 2 that had none.", "In 14 random cases with no spin in the narrower cells, VASP's r²SCAN+rVV10 gave the saddles' heights over their two ends within 0.008 eV of this program's on average (1.0% of their mean size), and 0.04 eV at worst."], "search": "The learned potential PET-MAD relaxed 112 starts, and then 96 changes to the lowest. The starts brought the free molecule down onto the layer or into a hole in it, or took its poses from the clean face, so a lower form may lie behind a barrier. Some were set aside, as one of the slab's atoms left its site (36 starts). Another learned potential relaxed the lowest again. DFT relaxed 5 of the proposed structures.", "reaction": "SiH3CH3(g) → SiH3CH3*", "its_energy_eV": {"covered": {"rev-vdW-DF2": -0.23, "r²SCAN+rVV10": -0.24, "optB88-vdW": -0.34, "RPBE": 0.1, "range": "0.44 eV, 193% of their mean size (0.11 eV without RPBE)", "signs": "differ, but only by RPBE's"}, "clean": {"rev-vdW-DF2": -0.32, "r²SCAN+rVV10": -0.32, "optB88-vdW": -0.38, "RPBE": 0.14}}, "rise_from_the_clean_face_eV": {"rev-vdW-DF2": 0.08, "r²SCAN+rVV10": 0.07, "optB88-vdW": 0.04, "RPBE": -0.04, "range": "0.12 eV, of values near zero (0.04 eV without RPBE)", "signs": "differ, but only by RPBE's"}, "in_rev-vdW-DF2": {"bonded": "it lies clear of the slab", "bonded_on_the_clean_face": "no bond to the slab", "bonds_to_the_slab_Å": "none, and the nearest contact is 3.75 Å", "own_bonds_Å": {"C1–H2": 1.1, "C1–H3": 1.1, "C1–H4": 1.1, "C1–Si5": 1.88, "Si5–H6": 1.49, "Si5–H7": 1.49, "Si5–H8": 1.49}, "bader_charge_e": 0.02, "bader_charges_e": {"C1": -0.71, "H2": 0.01, "H3": 0.02, "H4": 0.02, "Si5": 2.67, "H6": -0.67, "H7": -0.66, "H8": -0.66}, "work_function_eV": {"the_layer_alone": 6.63, "with_it": 6.66}, "wavenumbers_cm-1": "35 41 51 63 82 97 211 507 513 686 858 859 917 931 935 1244 1412 1414 2157 2158 2161 2958 3027 3040", "to_the_nearest_spectators_Å": ["H3–F(l) 2.71", "H3–F(l) 2.77", "H7–F(l) 2.90"], "structure_Å": "C1 0.00 0.00 3.44; H2 0.28 0.78 4.16; H3 0.25 0.36 2.43; H4 -1.09 -0.13 3.49; Si5 0.89 -1.61 3.83; H6 0.58 -2.06 5.22; H7 0.47 -2.69 2.89; H8 2.37 -1.44 3.71; F(l) 1.64 2.13 0.93; F(l) -1.44 1.73 0.71; F(l) 1.02 -5.12 1.41"}, "notes_on_the_results": {"doubts": ["SiH3CH3*, with the layer, moves an atom of the slab by about 1.39 Å, so it doesn't simply lie on the face as that was cut."]}, "run_times": ["a search for a fragment's layers with the learned potential PET-MAD (113 atoms): 2,383 s on 16 vCPUs (AMD EPYC).", "anneals by molecular dynamics, and relaxations with a learned potential, and not DFT (105 atoms): 128 s on one shared H100.", "relaxations with a learned potential, and not DFT, 2 runs (105 to 113 atoms): 2 s each on one shared H100.", "rev-vdW-DF2 relaxation of a slab in our DFT code, 9 runs (105 to 113 atoms): 60 to 863 s each on 16 vCPUs (AMD EPYC, Intel Xeon).", "rev-vdW-DF2 single point on a slab in our DFT code, with a search for lower electronic states, 4 runs (105 to 113 atoms): 61 to 488 s each on 16 vCPUs (AMD EPYC, Intel Xeon).", "a search for a fragment's poses with the learned potential PET-MAD (92 atoms): 334 s on 16 vCPUs (AMD EPYC).", "a search for a fragment's poses among spectators with the learned potential PET-MAD (113 atoms): 1,614 s on 16 vCPUs (AMD EPYC).", "r²SCAN+rVV10 single point on a slab in our DFT code, with a search for lower electronic states, 2 runs (105 to 113 atoms): 158 to 187 s each on 16 vCPUs (AMD EPYC).", "optB88-vdW single point on a slab in our DFT code, with a search for lower electronic states, 2 runs (105 to 113 atoms): 60 to 97 s each on 16 vCPUs (AMD EPYC, Intel Xeon).", "RPBE single point on a slab in our DFT code, with a search for lower electronic states, 2 runs (105 to 113 atoms): 61 to 62 s each on 16 vCPUs (Intel Xeon).", "rev-vdW-DF2 force constants of an adsorbate by finite differences in our DFT code, 2 runs (113 atoms): 480 to 487 s each on 16 vCPUs (AMD EPYC, Intel Xeon)."]}